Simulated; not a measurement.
{"material": "amorphous Ge₃₃Ti₂₇Si₂₄Ta₁₆ oxide", "family": "optical oxide films and glasses", "design": {"base": "Ge", "second": "Ti", "second_percent": 27, "third": "Si", "third_percent": 24, "fourth": "Ta", "fourth_percent": 16}, "nominal_atomic_percent": {"Ge": 10.71, "O": 67.53, "Si": 7.79, "Ta": 5.19, "Ti": 8.77}, "method": "One cell of this glass, which learned potentials quenched from the melt and DFT then relaxed. One cell's values scatter about the glass's. Springs kept the hot anions from pairing. So fast a quench leaves more disorder than a real glass has, and the composition may really crystallise or unmix. VASP then calculated the cells in r²SCAN+rVV10 at one k-point, without spin. A cell counts as relaxed if no force is over 0.15 eV/Å. A learned potential proposes how the ions follow a strain or a field, and directions in which it slides are pinned. That can leave one cell's modulus a fifth too high. The moduli are Voigt's averages, an upper bound. Neighbours are counted within 1.32 times the cation's usual distance to its three nearest anions, and their means are over the cations. The mean bond length averages each kind of bond's median. The formation energy is from the elements' crystals and molecules, whose runs had their own cutoff and k-meshes, with no correction. The electrons' responses are plain r²SCAN's. The spectrum is of independent electrons on a finer mesh, with the empty bands raised by HSE06's shift. Tauc's line is fitted where α is 30,000 to 200,000 per cm, and no gap is given where it ends well below the cells' lowest transitions. The index is at 633 nm, from ε∞ in a finite field, with that spectrum's dispersion.", "check_against_measurements": {"summary": "Against measurements on dense films and bulk glasses of oxides and oxynitrides, this method's mean error, and its root-mean-square error in a change, were: density 1% low and 5% (45 cases); Young's modulus 18% low and 21% (29 cases); index 1% high and 3% (34 cases); dielectric constant κ 3% low and 37% (76 cases); Tauc gap 13% low and 23% (31 cases, and 1 with no value). Over amorphous materials of all sorts, they were 1% high and 2% for 50 bond lengths, and 1% high and 13% for 53 coordination numbers. No formation energy or thermal conductivity was compared.", "properties": {"density": {"bar": "met", "least_change_taken_as_resolved": "12%"}, "Young's modulus": {"bar": "missed, with an error in a change of 21% (23% among films), against a bar of 11% and 64% for predicting no change", "least_change_taken_as_resolved": "26%"}, "refractive index": {"bar": "missed, with an error in a change of 4.1% among films, against a bar of 3.5% and 19% for predicting no change", "least_change_taken_as_resolved": "7%"}, "dielectric constant κ": {"bar": "missed, with an error in a change of 37% (45% among films), against a bar of 15% and 90% for predicting no change", "least_change_taken_as_resolved": "57%"}, "Tauc gap": {"bar": "missed, with an error in a change of 23%, against a bar of 9% and 39% for predicting no change", "least_change_taken_as_resolved": "26%"}, "mean bond length": {"bar": "missed, with an error in a change of 2.7% among films, against a bar of 2% and 22% for predicting no change", "least_change_taken_as_resolved": "4%"}, "mean coordination number": {"bar": "missed, with an error in a change of 13% (15% among films), against a bar of 10% and 69% for predicting no change", "least_change_taken_as_resolved": "17%"}}}, "atoms_in_the_cell": {"Ge": 11, "O": 67, "Si": 7, "Ta": 6, "Ti": 8}, "density_g_per_cm3": 3.91, "youngs_modulus_gpa": 50.468, "mean_coordination": 4.375, "mean_bond_length_angstrom": 1.786, "formation_energy_ev_per_atom": -2.602, "static_dielectric_constant": 7.472, "refractive_index": 1.771, "tauc_gap_ev": 5.042, "bulk_modulus_gpa": 35.493, "shear_modulus_gpa": 19.979, "electronic_dielectric_constant": 3.042, "hse06_gap_between_levels_at_gamma_ev": 4.651, "failures": [], "structure_from_the_learned_potential": {"cubic_cell_side_angstrom": 11.441, "positions_angstrom": {"Ge": [[7.246, 2.206, 0.123], [10.409, 10.47, 4.531], [10.779, 11.166, 9.569], [10.846, 4.711, 5.22], [4.426, 8.602, 1.006], [6.385, 5.016, 5.82], [8.277, 10.548, 2.131], [6.71, 8.718, 10.287], [9.72, 9.033, 11.401], [2.442, 4.584, 5.677], [1.85, 5.947, 8.501]], "O": [[4.342, 4.422, 2.02], [0.913, 3.194, 11.261], [4.013, 8.444, 7.43], [1.479, 10.696, 2.377], [9.085, 5.294, 0.236], [3.571, 3.287, 5.978], [9.115, 6.281, 2.864], [7.141, 0.706, 7.969], [9.617, 10.083, 6.072], [8.855, 2.044, 0.826], [2.644, 10.582, 8.989], [7.75, 8.888, 2.424], [5.825, 2.293, 1.094], [3.142, 11.076, 4.62], [7.777, 9.966, 9.608], [6.218, 9.966, 4.332], [9.965, 4.769, 6.717], [6.704, 6.335, 1.2], [6.956, 0.802, 10.575], [2.656, 1.66, 1.815], [8.341, 7.977, 11.009], [2.611, 5.332, 4.107], [8.2, 8.252, 4.844], [4.717, 1.546, 3.648], [7.276, 4.439, 2.811], [5.305, 4.929, 4.471], [10.959, 8.964, 3.793], [2.515, 5.841, 6.877], [6.904, 0.187, 2.254], [7.132, 9.164, 6.948], [9.154, 11.115, 3.496], [3.546, 3.115, 11.096], [4.228, 9.782, 2.279], [0.834, 3.87, 5.679], [7.459, 1.374, 4.942], [3.354, 8.877, 11.141], [0.114, 6.208, 8.531], [0.902, 6.758, 2.212], [6.538, 7.272, 9.263], [4.077, 7.014, 1.836], [11.263, 2.014, 2.052], [9.793, 3.982, 3.994], [2.518, 0.88, 6.961], [2.191, 4.409, 9.244], [7.331, 3.634, 10.534], [5.229, 0.859, 6.01], [5.278, 9.336, 9.287], [2.095, 1.763, 9.375], [8.715, 5.407, 9.09], [11.295, 0.633, 10.995], [9.955, 3.341, 10.248], [2.504, 7.328, 9.273], [6.045, 8.905, 0.448], [9.317, 7.686, 7.205], [9.165, 10.554, 0.646], [10.155, 7.911, 1.237], [11.127, 6.333, 4.617], [0.374, 0.067, 8.243], [9.301, 0.535, 9.228], [6.03, 7.306, 3.646], [10.748, 9.474, 10.068], [5.937, 6.38, 6.785], [7.943, 5.424, 5.132], [6.52, 3.534, 6.738], [2.02, 2.083, 4.273], [2.498, 8.178, 3.925], [0.158, 0.261, 4.474]], "Si": [[6.968, 8.582, 3.844], [8.523, 4.955, 3.692], [1.953, 0.476, 8.416], [8.608, 8.814, 6.309], [2.174, 3.141, 10.233], [8.742, 4.409, 10.342], [7.741, 0.118, 9.353]], "Ta": [[10.72, 2.258, 0.212], [6.145, 0.428, 3.978], [1.185, 1.07, 2.922], [3.396, 1.444, 5.402], [5.779, 8.03, 7.671], [5.661, 5.582, 2.674]], "Ti": [[4.086, 2.721, 1.324], [10.846, 7.323, 3.096], [2.525, 6.69, 2.965], [6.705, 1.74, 6.585], [2.785, 9.893, 3.357], [9.891, 6.093, 7.905], [8.441, 6.716, 1.065], [3.394, 8.96, 9.278]]}}, "structure_relaxed_by_dft": {"cubic_cell_side_angstrom": 11.451, "positions_angstrom": {"Ge": [[7.306, 2.183, 0.202], [10.437, 10.458, 4.56], [10.808, 11.17, 9.563], [10.806, 4.696, 5.252], [4.427, 8.581, 0.972], [6.351, 5.03, 5.805], [8.317, 10.578, 2.139], [6.739, 8.684, 10.279], [9.751, 9.031, 11.425], [2.409, 4.603, 5.689], [1.821, 5.996, 8.493]], "O": [[4.312, 4.421, 1.995], [0.958, 3.171, 11.307], [3.993, 8.52, 7.426], [1.466, 10.643, 2.293], [9.147, 5.274, 0.273], [3.571, 3.329, 6.004], [9.104, 6.282, 2.867], [7.092, 0.735, 8.055], [9.623, 10.07, 6.091], [8.915, 2.023, 0.914], [2.71, 10.684, 9.01], [7.753, 8.924, 2.407], [5.846, 2.287, 1.128], [3.017, 11.235, 4.43], [7.78, 9.963, 9.616], [6.189, 9.989, 4.306], [9.886, 4.74, 6.73], [6.724, 6.305, 1.179], [7.034, 0.764, 10.675], [2.741, 1.605, 1.832], [8.372, 7.969, 11.015], [2.567, 5.316, 4.104], [8.177, 8.276, 4.825], [4.766, 1.614, 3.704], [7.255, 4.425, 2.811], [5.272, 4.959, 4.444], [10.994, 8.95, 3.83], [2.528, 5.861, 6.888], [6.962, 0.239, 2.278], [7.111, 9.203, 6.935], [9.182, 11.115, 3.53], [3.576, 3.092, 11.059], [4.229, 9.77, 2.246], [0.797, 3.894, 5.77], [7.487, 1.334, 5.03], [3.338, 8.883, 11.135], [0.081, 6.211, 8.469], [0.88, 6.753, 2.227], [6.583, 7.266, 9.213], [4.065, 6.996, 1.812], [11.367, 1.931, 2.092], [9.772, 3.975, 3.996], [2.526, 0.872, 6.907], [2.176, 4.503, 9.322], [7.381, 3.605, 10.61], [5.211, 0.834, 6.026], [5.279, 9.302, 9.3], [2.075, 1.846, 9.29], [8.747, 5.372, 9.145], [11.334, 0.623, 10.988], [9.996, 3.289, 10.304], [2.431, 7.415, 9.238], [6.061, 8.845, 0.435], [9.25, 7.664, 7.2], [9.204, 10.565, 0.648], [10.156, 7.92, 1.27], [11.101, 6.319, 4.646], [0.398, 0.056, 8.234], [9.319, 0.503, 9.2], [6.019, 7.326, 3.592], [10.778, 9.474, 10.083], [5.891, 6.404, 6.754], [7.914, 5.443, 5.122], [6.477, 3.531, 6.71], [2.018, 2.199, 4.268], [2.514, 8.175, 3.905], [0.209, 0.214, 4.493]], "Si": [[6.95, 8.605, 3.813], [8.501, 4.954, 3.689], [1.966, 0.516, 8.382], [8.582, 8.817, 6.301], [2.18, 3.17, 10.226], [8.796, 4.373, 10.396], [7.756, 0.111, 9.395]], "Ta": [[10.784, 2.228, 0.268], [6.179, 0.45, 3.996], [1.284, 1.008, 2.974], [3.405, 1.514, 5.369], [5.762, 8.057, 7.656], [5.643, 5.591, 2.646]], "Ti": [[4.101, 2.722, 1.287], [10.836, 7.314, 3.12], [2.51, 6.68, 2.958], [6.667, 1.73, 6.632], [2.764, 9.887, 3.292], [9.846, 6.08, 7.905], [8.458, 6.703, 1.063], [3.379, 9.013, 9.263]]}}, "run_times": ["melt and quench on the learned potential PET-MAD-S 1.6 (with VASP's single points, to correct its pressure), 6 runs (98 to 102 atoms): 4,420 to 6,278 s each on 4 vCPUs (Intel Xeon).", "r²SCAN+rVV10 relaxation in VASP, 6 runs (98 to 102 atoms): 1,030 to 11,069 s each on 16 vCPUs (AMD EPYC, Intel Xeon).", "r²SCAN response to a field in VASP, 4 runs (98 to 102 atoms): 1,526 to 3,514 s each on 16 vCPUs (AMD EPYC, Intel Xeon).", "r²SCAN+rVV10 force constants in VASP, 4 runs (98 to 102 atoms): 1,141 to 1,921 s each on 16 vCPUs (AMD EPYC, Intel Xeon).", "r²SCAN+rVV10 elastic constants in VASP, 6 runs (98 to 102 atoms): 1,865 to 3,988 s each on 16 vCPUs (AMD EPYC, Intel Xeon).", "HSE06 levels in VASP, 4 runs (98 to 102 atoms): 256 to 348 s each on 16 vCPUs (AMD EPYC, Intel Xeon).", "r²SCAN optical spectrum in VASP, 4 runs (98 to 102 atoms): 557 to 1,030 s each on 16 vCPUs (AMD EPYC, Intel Xeon).", "r²SCAN response to a field in VASP (again, by damped steps, as the Born charges had missed their sum rule), 2 runs (98 atoms): 2,038 to 3,858 s each on 16 vCPUs (Intel Xeon)."]}